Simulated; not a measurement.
{"formula": "CoRh4Ga5", "space_group": "P4/mmm", "property": "magnetocrystalline anisotropy and orbital moments", "method": {"name": "r²SCAN with spin–orbit coupling, in the projected form, by second variation, summed by tetrahedra", "program": "dft", "known_error": "On 20 ferromagnetic metals in our tests, given their measured structures and orders, it had the measured easy direction for 16 and the anisotropy constant within a factor of two for 10, but another order can reverse its sign. r²SCAN has no unique form for spins that can tilt. On 60 random magnets with small cells, in the DFT code but with smearing, older PAW data and coarser k-meshes, the spin–orbit part in its multicollinear form, which we trust less, differed from the projected form's by a median of 21%, and had the other sign for 6. In the projected form, second variation came within 10% of self-consistent runs for 56 of the 58 of those that had both."}, "notes": ["The anisotropy is for 0 K, and includes the dipolar energy. We haven't tested the orbital moments against measurements.", "An element's sites are numbered as they come in the structure.", "The remaining notes are on the crystal's structure and ground state.", "r²SCAN can give a metal moments that are too large, or that the real one lacks, and can choose the wrong order."], "caution": "The crystal's structure or ground state is in some doubt; see the notes after the results.", "values": {"anisotropy_constant_MJ_per_m3": 0.018, "anisotropy_energy_meV_per_magnetic_atom": 0.015, "easy_axis": "c", "direction_is_clear_of_the_k_point_error": true, "spin_magnetisation_T": 0.1, "orbital_moments_μB": {"spins along c": {"Co": 0.031, "Rh1": -0.005}, "spins along a": {"Co": 0.043, "Rh1": -0.001}}}, "structure": {"cell": {"a": 2.976, "c": 14.918}, "sites": [["Co", "1a", 0, 0, 0], ["Rh", "2g", 0, 0, 0.1959], ["Rh", "2g", 0, 0, 0.3988], ["Ga", "1d", 0.5, 0.5, 0.5], ["Ga", "2h", 0.5, 0.5, 0.0909], ["Ga", "2h", 0.5, 0.5, 0.2956]], "relaxed_in": "r²SCAN", "starting_structure": "a calculated one from the Alexandria database"}, "ground_state": {"method": "r²SCAN", "program": "dft", "energy_above_hull_meV_per_atom": 0, "magnetic_order": "ferromagnetic", "kind_of_order_is_decided_in_this_method": false}, "notes_on_the_results": {"notes": ["Spin–orbit coupling is added to the collinear state by second variation. In r²SCAN the spin moments within atomic spheres are Co 1.14, Rh2 0.04 μB.", "The easy axis is c. Spins at right angles to it, along a, cost 0.0146 meV per magnetic atom more, so K = 0.0177 MJ/m³, to within about 0.0060 from the k-points and how they are summed.", "In meV per magnetic atom, the energy along a less that along c is made of +0.0200 from spin–orbit coupling in second variation with smearing, +0.0050 from removing the smearing and −0.0104 from the dipolar fields between the atoms (without a sample's shape). Half the change in each element's spin–orbit energy is Co −0.0004, Rh +0.0124, Ga +0.0072. That splits what two elements cause together equally between them, and would add up to the first part if second order were exact.", "Orbital moments are means over a site's atoms, projected on orthogonalised (Löwdin) atomic orbitals, in second variation, and positive where parallel to the atom's spin.", "The anisotropy field 2|K|/M would be 0.45 T and the hardness 1.52, but no field, magnetic hardness or energy product is given as a value where μ₀M is under 0.2 T.", "The dipolar part is summed over the spin density of the run without spin–orbit coupling. It leaves out each atom's field on itself, taking an atom to be all the points that lie nearest to it. With touching spheres as the atoms, it would be −0.0097 meV per magnetic atom, in place of −0.0104.", "In its projected form, r²SCAN sees the spin density only along the direction that is being tested, so a tilt of the spins away from that direction has no exchange field.", "The finest k-mesh has 4,056 points. The directions' energies are summed on it by tetrahedra, which have no smearing but converge more slowly with the k-mesh. The density, the spin and orbital moments and the elements' shares have a Gaussian smearing of 0.1 eV. The PAW data and the cutoff, of 561 eV, are the defaults of the DFT code.", "The remaining notes are on the crystal's structure and ground state.", "The magnetic order is undecided, since the lowest states are too close to rank with confidence."]}, "run_times": {"this_property": ["r²SCAN single point (10 atoms, 507 k-points, spin-polarised): 33 s on 4 vCPUs (Intel Xeon).", "NumPy and SciPy, dipolar sum over the spin density: 7 s on 4 vCPUs (Intel Xeon).", "r²SCAN single point with force-theorem magnetic anisotropy, continued from the converged state (10 atoms, 507 k-points, 4,056-point k-mesh for the non-self-consistent bands, spin-polarised): 4.9 min on 4 vCPUs (Intel Xeon).", "Together these used 22 vCPU-minutes."]}}